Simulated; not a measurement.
{"formula": "Tl3Ga9O2S13", "space_group": "P-6", "property": "spin–orbit splittings at the band edges", "method": {"name": "r²SCAN with spin–orbit coupling", "program": "dft", "known_error": "In our tests on 11 semiconductors with no atom heavier than tellurium, r²SCAN's split-off energies were typically 5% under the measured ones (in Carrier and Wei, arXiv:cond-mat/0403409), while its gaps are usually too narrow, and its spin splittings have had only one test against measurement (Sakano et al., arXiv:1205.3005)."}, "notes": ["The bands, and so the gap, were made self-consistent with spin–orbit coupling, with no atom moved.", "The remaining notes are on the crystal's structure and ground state.", "The gap in r²SCAN is typically 20 to 30% too narrow, by our tests.", "With spin–orbit coupling a gap in r²SCAN is usually too narrow, so it needn't be nearer the real one than the gap without."], "structure": {"cell": {"a": 9.643, "c": 7.443}, "sites": [["Tl", "1a", 0, 0, 0], ["Tl", "1b", 0, 0, 0.5], ["Tl", "1c", "1/3", "2/3", 0], ["Ga", "3k", 0.072, 0.4566, 0.5], ["Ga", "6l", 0.4421, 0.2458, 0.2348], ["O", "2i", "2/3", "1/3", 0.2361], ["S", "1d", "1/3", "2/3", 0.5], ["S", "3j", 0.3616, 0.3337, 0], ["S", "3k", 0.3852, 0.3388, 0.5], ["S", "6l", 0.0222, 0.3176, 0.2453]], "relaxed_in": "r²SCAN", "starting_structure": "a calculated one from the Materials Project"}, "values": {"r²SCAN_gap_without_the_coupling_eV": 2.51, "r²SCAN_gap_with_the_coupling_eV": 2.32, "valence_top_at": "Γ", "conduction_bottom_at": "K", "valence_spin_splitting_meV": 0, "valence_spin_splitting_coefficient_α_eV_Å": "under 0.05", "conduction_spin_splitting_meV": 6}, "ground_state": {"method": "r²SCAN", "program": "dft", "energy_above_hull_meV_per_atom": 7, "magnetic_order": "none"}, "notes_on_the_results": {"notes": ["Without the coupling, neither edge is a threefold level that lies clear of the other bands, so no split-off energy is given.", "Spins at the valence edge: the band's two branches lie within 1 meV of each other. Near Γ they have no splitting that is linear in k, or one with a coefficient under 0.05 eV Å.", "Spins at the conduction edge: the band's two branches lie 5.9 meV apart. The edge is a valley away from the k-points at which time reversal makes them meet, so it has no linear coefficient. Of such points the band comes nearest to the edge at M, 10 meV higher, near which its branches part by 2αk, with α of 0.33 eV Å along [0 0 1] and next to nothing across it."]}, "run_times": {"this_property": ["r²SCAN+SOC single point with band energies (27 atoms, 3×3×3 k-mesh, with a search for the band edges over many further k-points): 95 s on 16 vCPUs (AMD EPYC)."]}}